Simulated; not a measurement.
{"formula": "Ag4HfF10", "space_group": "I4/m", "property": "plasma frequency and Fermi velocity", "method": {"name": "r²SCAN", "program": "The DFT code and BoltzTraP2 26.3.1", "known_error": "In our tests on 28 metals, its plasma frequencies missed the measured ones by 13% in the median and were mostly too high, most of all in the magnets Fe and FeSn, at 1.7 and 2.6 times the measured."}, "notes": ["BoltzTraP2 interpolated the bands from 395 irreducible k-points. The sums over the Fermi surface are at 300 K, without spin–orbit coupling. The plasma frequency is Drude's, unscreened. All electrons are taken to have one mean free path λ, which isn't calculated. Correlations that make electrons heavier are left out.", "These are the figures of the magnetic order that is given, and can change much with that order.", "The remaining notes are on the crystal's structure and ground state.", "Without a U, r²SCAN can turn an insulating oxide or halide with moments into a metal.", "r²SCAN can give a metal moments that are too large, or that the real one lacks, and can choose the wrong order."], "caution": "The crystal's structure or ground state is in some doubt; see the notes after the results.", "structure": {"cell": {"a": 8.612, "c": 5.404}, "sites": [["Ag", "8h", 0.1968, 0.4114, 0], ["Hf", "2a", 0, 0, 0], ["F", "4d", 0, 0.5, 0.25], ["F", "16i", 0.1146, 0.1649, 0.2274]], "relaxed_in": "r²SCAN", "starting_structure": "a calculated one from the Alexandria database"}, "values": {"plasma_frequency_eV": 0.49, "rms_fermi_velocity_1e5_m_per_s": 0.56, "resistivity_times_mean_free_path_1e-16_ohm_m2": 127, "lowest_plasma_frequency_eV": 0.3, "highest_plasma_frequency_eV": 0.74, "resistivity_times_mean_free_path_along_best_axis_1e-16_ohm_m2": 61.3, "resistivity_times_mean_free_path_along_worst_axis_1e-16_ohm_m2": 272, "spin_polarisation_of_current_percent": -100}, "ground_state": {"method": "r²SCAN", "program": "dft", "energy_above_hull_meV_per_atom": 45, "magnetic_order": "ferromagnetic", "kind_of_order_is_decided_in_this_method": false}, "notes_on_the_results": {"notes": ["The plasma frequency is 0.30 eV in the ab plane and 0.74 along c, with a root mean square of 0.49.", "The resistivity times λ is 272 × 10⁻¹⁶ Ω m² in the ab plane and 61.3 along c, with a harmonic mean of 127.", "The mean plasma frequency is 0.00 eV for the majority spin and 0.49 eV for the minority spin, which add in squares. In these sums the two spins have 0.00 and 0.39 states per eV and atom. With one relaxation time, the current's spin polarisation is 100%, in favour of the minority spin.", "The remaining notes are on the crystal's structure and ground state.", "The magnetic order is undecided, since the lowest states are too close to rank with confidence.", "The ground state's Fermi level lies about 0.2 eV below a gap of about 2.6 eV, with 2 holes between them for every 15 atoms."]}, "run_times": {"this_property": ["r²SCAN single point with band energies, 5 runs (15 atoms, 640 k-points, spin-polarised): from 23 s (bands at 56 k-points) to 49 s (bands at 320 k-points) on 16 vCPUs (AMD EPYC), summing to 3.3 min.", "BoltzTraP2, band interpolation and Boltzmann transport, 3 runs (15 atoms, 4 bands): from 4 s (56 irreducible k-points) to 4 s (395 irreducible k-points) on 4 vCPUs (Intel Xeon), summing to 12 s.", "Together these used 54 vCPU-minutes."]}}